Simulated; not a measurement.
{"formula": "PbGa2Br2Cl2", "space_group": "C2/m", "property": "electric field gradients and quadrupole couplings", "method": {"name": "r²SCAN+rVV10", "program": "dft", "known_error": "In our tests on 74 crystals, 83 quadrupole couplings of various elements lay typically 10% from the measured ones, and within 25% four times in five, though small ones can be far off."}, "notes": ["The gradients are for atoms at rest. Vzz is the tensor's principal value of largest size. A coupling is the size of eQVzz/h, for the isotope's tabulated quadrupole moment Q (Stone, IAEA, INDC(NDS)-0833, 2021).", "Spin–orbit coupling is left out, which can move the gradients at and beside Pb. In our tests it moved some heavy elements' by next to nothing, and Bi's in Bi₂Se₃ by over half.", "We haven't compared a gradient at Pb with measurement, so the known error doesn't cover it.", "The remaining notes are on the crystal's structure and ground state.", "Without spin–orbit coupling, the gap in r²SCAN+rVV10 of a halide of Tl or Pb is typically about 10% too narrow.", "With spin–orbit coupling a gap in r²SCAN+rVV10 is usually too narrow, so it needn't be nearer the real one than the gap without."], "caution": "Some of these results are doubtful; see the notes after them.", "values": {"sites": {"Pb": {"Vzz_1e21_V_per_m2": 5.62, "asymmetry": 0.28}, "Ga": {"Vzz_1e21_V_per_m2": 1.73, "asymmetry": 0.98, "isotope": "69Ga", "quadrupole_coupling_size_MHz": 7.14, "highest_NQR_line_MHz": 4.1}, "Br": {"Vzz_1e21_V_per_m2": 10.8, "asymmetry": 0.35, "isotope": "79Br", "quadrupole_coupling_size_MHz": 80.4, "highest_NQR_line_MHz": 41.0}, "Cl": {"Vzz_1e21_V_per_m2": -5.35, "asymmetry": 0.28, "Vzz_axis": "at 87° to its shortest bond (to Pb)", "isotope": "35Cl", "quadrupole_coupling_size_MHz": 10.6, "highest_NQR_line_MHz": 5.35}}}, "structure": {"cell": {"a": 14.47, "b": 4.152, "c": 7.695, "beta": 113.13}, "sites": [["Pb", "2a", 0, 0, 0], ["Ga", "4i", 0.1316, 0, 0.5626], ["Br", "4i", 0.2195, 0, 0.2622], ["Cl", "4i", 0.479, 0, 0.2412]], "relaxed_in": "r²SCAN+rVV10", "starting_structure": "a calculated one from the Alexandria database"}, "ground_state": {"method": "r²SCAN+rVV10", "program": "dft", "energy_above_hull_meV_per_atom": 149, "magnetic_order": "none"}, "notes_on_the_results": {"notes": ["By Löwdin's projections, Cl's p orbital along the axis of Vzz holds 1.89 electrons, and the two across it 1.77 each on average. These counts move charge from anions to cations, so they compare only between sites with like neighbours, and to about 0.03 electron. In our tests an imbalance of under 0.2 electron followed the gradient poorly.", "Where the asymmetry is near 1, Vzz's sign and axis say little."]}, "run_times": {"this_property": ["r²SCAN+rVV10 single point with electric field gradients (7 atoms, 200 k-points): 12 s on 4 vCPUs (AMD EPYC).", "r²SCAN+rVV10 single point (7 atoms, 200 k-points): 13 s on 4 vCPUs (AMD EPYC).", "Together these used 1.7 vCPU-minutes."]}}